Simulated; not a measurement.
{"formula": "NaPb2MnCl8", "space_group": "P2/m", "property": "band gap", "method": {"name": "HSE06, without phonons or spin–orbit coupling", "program": "dft", "known_error": "In our tests HSE06 and r²SCAN disagreed on which magnets are half-metals, as on Co₂MnSi and Co₂FeSi, and we have no test of one spin's gap against measurement."}, "notes": ["HSE06 exaggerates a metal's splitting of the spins, and can make a half-metal of one that really has no such gap, or no moments.", "The calculation keeps the crystal's symmetry, so it could miss a gap that needs orbitals or charges to order, or atoms to pair.", "The remaining notes are on the crystal's structure and ground state.", "r²SCAN+U+rVV10 can choose the wrong magnetic order, or give one to a crystal that really has none."], "caution": "The crystal's structure or ground state is in some doubt; see the notes after the results.", "values": {"band_gap_eV": 0.0, "gap_of_one_spin_eV": 4.32, "sizes_of_the_largest_moments_within_atomic_spheres_μB": {"Mn": 4.19}}, "structure": {"cell": {"a": 6.164, "b": 8.179, "c": 6.448, "beta": 91.19}, "sites": [["Na", "1a", 0, 0, 0], ["Pb", "2l", 0.5, 0.2552, 0.5], ["Mn", "1b", 0, 0.5, 0], ["Cl", "2m", 0.2576, 0, 0.66], ["Cl", "2n", 0.2254, 0.5, 0.6864], ["Cl", "4o", 0.2248, 0.2798, 0.1463]], "relaxed_in": "r²SCAN+U+rVV10 (U = 1.7 eV on Mn)", "starting_structure": "a calculated one from the Alexandria database"}, "ground_state": {"method": "r²SCAN+U+rVV10", "program": "dft", "energy_above_hull_meV_per_atom": 68, "band_gap_eV": 0.0, "band_gap_with_spin_orbit_eV": 0.0, "magnetic_order": "ferromagnetic", "kind_of_order_is_decided_in_this_method": false}, "notes_on_the_results": {"notes": ["It is a half-metal in HSE06: the minority spin has a gap of 4.32 eV, with the Fermi level about 0.3 eV above the gap's lower edge.", "In r²SCAN+U+rVV10 it is a half-metal too.", "The remaining notes are on the crystal's structure and ground state.", "The magnetic order is undecided, since the lowest states are too close to rank with confidence.", "The ground state's Fermi level lies about 0.5 eV below a gap of about 3.1 eV, with 1 hole between them for every 12 atoms.", "The crystal comes out as a metal with its U, which suits insulators: a U favours moments, and an order of charges or orbitals that would open a gap can be missed."]}, "run_times": {"this_property": ["HSE06 single point with band energies (12 atoms, 54 k-points, bands at 12 k-points, spin-polarised): 96 s on 16 vCPUs (Intel Xeon).", "HSE06 single point with band energies (12 atoms, 54 k-points, bands at 12 k-points, spin-polarised): 68 s on 32 vCPUs (Intel Xeon).", "PBEsol+U single point, 2 runs (12 atoms, 8 k-points, spin-polarised): 12 to 13 s each on 4 vCPUs (Intel Xeon).", "PBEsol+U search for the lowest filling of the orbitals (12 atoms, 8 k-points, spin-polarised, light settings): 14 s on 4 vCPUs (Intel Xeon).", "Together these used 64 vCPU-minutes."]}}